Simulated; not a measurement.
{"formula": "AgFe(SeO4)2", "space_group": "C2/m", "property": "magnetic ground state among collinear orders", "method": {"name": "r²SCAN+U (U = 2.5 eV on Fe)", "program": "dft", "known_error": "On oxides and halides with a U in our tests, it told rightly whether a magnet has a net moment or is an antiferromagnet in 158 of 184, missed measured ordered moments by 0.3 μB on average, and gave an order to 10 of 11 that really have none. Its competing phases and elements may have used one too. Put on one zero, their energies agreed within 0.13 meV per atom in nine of ten, but about one magnetic run in fifty ended in another state."}, "notes": ["The moments are spins alone, and a site's is that within a sphere whose radius is about 0.4 of its atom's shortest bond.", "A label such as O1 counts that element's sites, in the structure's order.", "In our tests on oxides, the gap in r²SCAN with a U missed measured ones by 0.5 eV on average, and was about as often too wide as too narrow."], "caution": "Some of these results are doubtful; see the notes after them.", "values": {"magnetic_order": "antiferromagnetic", "kind_of_order_is_decided_in_this_method": true, "net_moment_μB_per_formula_unit": 0.0, "site_moments_μB": {"Fe": [4.01, -4.01], "O1": [0.07, -0.07], "O3": [0.06, -0.06]}, "list_of_orders": [{"order": "the ground state's order (spins opposed in half of the Fe–Fe pairs at 4.96 Å and none at 7.27 Å)", "energy_meV_per_magnetic_atom": -8.2}, {"order": "spins opposed in half of the Fe–Fe pairs at 4.96 Å and all at 7.27 Å", "energy_meV_per_magnetic_atom": -8.1}, {"order": "spins opposed in all of the Fe–Fe pairs at 4.96 Å and none at 7.27 Å", "energy_meV_per_magnetic_atom": -1.0}, {"order": "spins opposed in all of the Fe–Fe pairs at 4.96 Å and all at 7.27 Å", "energy_meV_per_magnetic_atom": -0.7}, {"order": "parallel spins", "energy_meV_per_magnetic_atom": 0}]}, "structure": {"cell": {"a": 8.275, "b": 5.476, "c": 7.268, "beta": 88.72}, "sites": [["Ag", "2a", 0, 0, 0], ["Fe", "2c", 0, 0, 0.5], ["Se", "4i", 0.3614, 0, 0.2785], ["O", "4i", 0.2358, 0, 0.4581], ["O", "4i", 0.28, 0, 0.0791], ["O", "8j", 0.0206, 0.2546, 0.7022]], "relaxed_in": "r²SCAN+U (U = 2.5 eV on Fe)", "starting_structure": "a calculated one, made by putting other elements into a structure from the Materials Project or the Crystallography Open Database and relaxing it with the learned potential PET-OMat"}, "ground_state": {"method": "r²SCAN+U", "program": "dft", "energy_above_hull_meV_per_atom": 0}, "notes_on_the_results": {"notes": ["By their coarse meshes of k-points, the list's energies can be several meV off.", "Spins are opposed in half of the Fe–Fe pairs at 4.96 Å and in all at 5.48 Å. The spins form alternating (110) layers, 4.6 Å apart.", "This is the lowest state found from seven collinear starts. The list's distances and energies, per Fe, are from rougher runs with fewer k-points, on the structure relaxed from parallel spins. With the full k-points, and relaxed only where that promised a gain, this state lies 8.1 meV per Fe below parallel spins. Relaxing this order promised next to no gain, so its structure is the one to which the parallel start relaxed. The list leaves out further states, from −0.4 up."]}}